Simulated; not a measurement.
{"formula": "FeCrF6", "space_group": "R-3", "property": "band gap", "method": {"name": "HSE06, without phonons or spin–orbit coupling", "program": "dft", "known_error": "In our tests on 44 magnetic insulators of 3d metals, HSE06 missed the measured gap, mostly an edge of absorption, by 0.7 eV on average, and was usually too wide."}, "notes": ["The least direct gap is taken within one spin.", "HSE06's band edges were sought on its k-mesh, at points where the ground state's bands lie at or near their edges, and where its own levels pointed to a narrower gap. So a place that symmetry doesn't fix is usually taken from those bands, and is only rough.", "Excitations within a partly filled d shell can absorb light far below this gap.", "Coordinates of k are in the reciprocal axes of the conventional cell.", "The remaining notes are on the crystal's structure and ground state.", "r²SCAN+U can choose the wrong magnetic order, or give one to a crystal that really has none."], "values": {"band_gap_eV": 3.89, "gap_type": "indirect, but nearly direct", "valence_top_at": "zone-boundary point k = (0, 0.5, 1)", "conduction_bottom_at": "near k = (0.27, −0.26, 0.49)", "least_direct_gap_eV": 3.9, "least_direct_gap_at": "zone-boundary point k = (0, 0.5, 1)", "sizes_of_the_largest_moments_within_atomic_spheres_μB": {"Fe": 4.14, "Cr": 2.4}}, "structure": {"cell": {"a": 5, "c": 13.369}, "sites": [["Fe", "3a", 0, 0, 0], ["Cr", "3b", 0, 0, 0.5], ["F", "18f", 0.0035, 0.3796, 0.2494]], "relaxed_in": "r²SCAN+U (U = 2.5 eV on Fe and 1 eV on Cr)", "starting_structure": "a calculated one from the Alexandria database"}, "ground_state": {"method": "r²SCAN+U", "program": "dft", "energy_above_hull_meV_per_atom": 3, "band_gap_eV": 2.43, "magnetic_order": "ferrimagnetic"}, "notes_on_the_results": {"notes": ["Both edges belong to the minority spin."]}, "run_times": {"this_property": ["HSE06 single point with band energies (8 atoms, 81 k-points, bands at 5 k-points, spin-polarised): 40 s on 16 vCPUs (Intel Xeon)."]}}